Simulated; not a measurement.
{"formula": "Rb2Zn3RuF12", "space_group": "R-3m", "property": "magnetic ordering temperature, exchange couplings and magnons", "method": {"name": "r²SCAN fit to collinear orders' energies, with a classical Monte Carlo", "program": "The DFT code and UppASD 6.0.2", "known_error": "On insulators in our tests, it came within a quarter of the measured ordering temperature for 8 of 17, and was mostly too high."}, "notes": ["These values belong to the calculated collinear order, which may well not be the real one, and another order would have others.", "The couplings are from the energies of collinear orders, with the relaxed crystal held. 6 runs were made, in cells of up to 36 atoms. The k-meshes have 32 to 36 points.", "The model leaves out anisotropy, which can hold a collinear order against a small gain.", "The Curie–Weiss temperature is much rougher than an ordering temperature, and can have the wrong sign where couplings compete.", "A coupling's neighbours are the number of such pairs that an atom of its first site has, on average.", "With the same couplings, quantum spins S would have mean-field and Curie–Weiss temperatures (S + 1)/S times as large as these classical ones.", "The remaining notes are on the crystal's structure and ground state.", "r²SCAN can choose the wrong magnetic order, or give one to a crystal that really has none."], "caution": "Some of these results are doubtful; see the notes after them.", "values": {"curie_temperature_K": null, "mean_field_temperature_K": null, "curie_weiss_temperature_K": -0.84, "model_keeps_the_order": false, "magnon_bandwidth_meV": null, "mean_spins_with_what_they_induce_μB": {"Ru": 2.0}, "chief_couplings": [{"pair": "Ru–Ru", "distance_Å": 7.26, "neighbours": 6, "J_meV": -0.01}, {"pair": "Ru–Ru", "distance_Å": 7.51, "neighbours": 6, "J_meV": -0.03}]}, "structure": {"cell": {"a": 7.264, "c": 18.685}, "sites": [["Rb", "6c", 0, 0, 0.3988], ["Zn", "9d", 0.5, 0, 0.5], ["Ru", "3a", 0, 0, 0], ["F", "18h", 0.1297, 0.8703, 0.9453], ["F", "18h", 0.133, 0.867, 0.189]], "relaxed_in": "r²SCAN", "starting_structure": "a calculated one from the Alexandria database"}, "ground_state": {"method": "r²SCAN", "program": "dft", "energy_above_hull_meV_per_atom": 52, "magnetic_order": "ferromagnetic", "kind_of_order_is_decided_in_this_method": false}, "notes_on_the_results": {"notes": ["They are fitted to E = −Σ J e·e over pairs of unit vectors, so a positive J favours parallel spins. There are 2 couplings, out to 7.5 Å, which take in those of longer bonds. The fit misses the energies by 0.00 meV per spin, where those energies span 0.17 meV per spin. One of the orders lies 0.17 meV per spin below the calculated order.", "All of one atom's couplings add up to: Ru −0.22 meV.", "Cooled in UppASD, the model ends in another collinear order, 0.17 meV per spin below this order. In that state the Ru–Ru pairs at 7.51 Å that are parallel in this order have a mean cosine of −1.00.", "In a classical Monte Carlo (UppASD) the cooled state orders at 0.27 K, against 0.47 K in mean field. Since that state isn't the collinear order that was calculated, neither of its temperatures is given as a value.", "The remaining notes are on the crystal's structure and ground state.", "The magnetic order is undecided, since the lowest states are too close to rank with confidence. The spins lie 7.3 Å or more apart and hardly couple, so they would be paramagnetic at all but the lowest temperatures.", "Without a U, the gap in r²SCAN of a compound with moments on an open d shell can be several times too narrow.", "The ground state leaves out spin–orbit coupling, which is strong on Ru, and can change or remove the moments, and with them the order and any gap."]}, "run_times": {"this_property": ["r²SCAN single point, 6 runs (36 atoms, spin-polarised): from 13 s (32 k-points) to 28 s (36 k-points) on 16 vCPUs (Intel Xeon), summing to 2.0 min.", "UppASD, classical Heisenberg Monte Carlo temperature scan with the model's ground state (1 spin and 6 couplings per cell, supercells of some thousands of spins): 32 s on 16 vCPUs (AMD EPYC).", "Together these used 40 vCPU-minutes."]}}